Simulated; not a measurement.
{"subject": "A step of wet etching: the Sn–O bond of Sn(OH)₂F–OSn(OH)₃, attacked in water by HF₂⁻, with 3 further water molecules", "context": "The cluster is a free molecule that stands for one site of SnO₂, with no lattice to hold it. A metal starts with at most four neighbours here, fewer than it has in many solids, and so may react far more easily than its film. Its levels include its uptake of water, which is taken to be fast, so they aren't like for like with a nonmetal's. It can take up only the case's own few waters, which it shares with any second metal, so it may still have too few. The etchant is met in buffered and dilute HF. Clusters and etchants are crossed systematically, so this needn't be a workable etch, and one step's rate isn't a film's etch rate.", "cluster_smiles": "[OH][Sn]([OH])([OH])[O:2][Sn:1]([OH])([OH])[F]", "etchant_smiles": "[F-:3].F", "numbered_atoms": "1 is the centre, 2 leaves it, and 3 or an atom like it attacks. Protons on N, O, S and halogens are free to move, so the names are of the starting forms.", "total_charge": -1, "method": {"search": "A learned potential (OrbMol-v2), with a correction for the solvent that we fitted to DFT, searched at random for the complexes, intermediates and saddles, with protons passing directly or by way of the other molecules. It kept only paths on which the named etchant breaks the named bond, though a water may bind the centre too, and which leave the cluster's other bonds whole. So an attack by another of the molecules, on another bond or on a capping group may be faster. It also left out structures with a further bridge to a metal, which can be much lower. Most of that search ran on a quicker network that we taught to copy the potential, which then refined the lowest. A second search tried more of the waters on each metal, and other ways of sharing them and their protons, at the minima and saddles of the likelier paths, and a third did so again at those that then seemed to decide the barrier. DFT converged those that seemed clearly lower, and ωB97M-V chose among them. B3LYP-D4 binds each of a metal's ligands about 10 kJ/mol more weakly than ωB97M-V. That, and its liking for H₃O⁺, were then allowed for in choosing those forms, the paths and the side wells. All structures are closed shells, so no path by way of radicals, or of the solid's own electrons and holes, was searched.", "structures_and_vibrations": "B3LYP-D4 in PySCF, in a C-PCM continuum of water with SMD's radii (but at least 2 Å for metals), then converged the lowest candidates, followed each saddle downhill to both its ends by relaxations in short steps, and gave the vibrations, by differences of its forces. Its basis is def2-SVP on H to F, and def2-TZVP on heavier atoms without the main groups' f functions, with diffuse functions on N, chalcogens and halogens. Every structure, vibration and energy here is from DFT or beyond. ", "energies": "Final energies are single points by PySCF, in the def2-TZVPD basis with density fitting, in SMD's continuum of water at 25 °C, with SMD18's radii for Br and I and at least 2 Å for each metal. Elements past Kr have def2's scalar-relativistic core potentials, and there is no other relativity, no spin–orbit coupling and no counterpoise correction. The second continuum is C-PCM, with 1.2 times the van der Waals radii (1.32 Å for H, and at least 2.4 Å for metals) and no surface tensions. The values in a vacuum are on the same structures. There most ions with two or more negative charges don't bind their last electrons, which only the basis holds in. CCSD(T) is a composite estimate of its basis limit in a vacuum, with ωB97M-V's solvation energy added: Hartree–Fock in quadruple zeta, MP2's correlation extrapolated from triple and quadruple zeta (both by PySCF), and Psi4's DLPNO-CCSD(T) less its local MP2 in triple zeta, with its normal cut-offs, but for a tight one on pairs and looser ones on triples. The bases are jun-cc-pV(n+d)Z for H, B to F and Al to Cl, cc-pwCVnZ for the d block, and aug-cc-pwCVnZ less its highest diffuse shell for the heavier p block, with core potentials from Cu on. The d block's outer cores and the heavier p block's d shells are correlated, and other cores are frozen. On 14 small reactions of ours, the local approximation was 0.014 eV (0.6% of their mean size) from canonical CCSD(T) on average, and at most 0.04 eV (3%), and bound every complex a little too weakly.", "charges_and_bond_orders": "Charges, Wiberg's bond orders (both in intrinsic atomic orbitals) and frontier levels are ωB97M-V's in SMD. Atoms are numbered by their lines in that point's own structure, and angles are in degrees.", "free_energies": "A free energy adds to each method's energy the zero-point and thermal terms of a rigid rotor and harmonic oscillator, with Grimme's free-rotor entropy for soft modes, at 1 mol/L. Each state is the lowest arrangement that was found for it, with no symmetry number or entropy of conformers, so values are for one bond. Changes of conformer and of hydrogen bonds, the moves of protons away from an intermediate's centre or within the reactants' and products' complexes, and a metal's uptake of water are all taken to be fast.", "barriers_and_rates": "The barrier is the largest rise in free energy along the path, from the separate reactants, their complex, or any intermediate that is reached before that rise's top. B3LYP-D4, with estimated thermal terms, judges which minima off the path are so reached. But where such a minimum seemed deep enough to raise the barrier, and its way in lay within about 30 kJ/mol of that top, ωB97M-V at 25 °C settles it for all methods. Every method's barrier is along the path that is lowest by ωB97M-V, which needn't be its own lowest. Rates are Eyring's, with no tunnelling or recrossing. The continuum is that of pure water at 25 °C at every temperature, which is a rough stand-in for a hot or concentrated bath, and its own entropy is counted in the energy. Bringing molecules together costs a gas's entropy here, so a barrier from the separate reactants probably grows too fast with temperature, by roughly 15 kJ/mol in 100 K, and these rates give no reliable activation energy."}, "known_errors": "These calculations missed their check against measurements, in every method. On 31 measured rates of molecules in water, ωB97M-V's barriers are 13 kJ/mol (17%) off on average, which is over a hundredfold in rate. It orders 49 of 53 clearly different pairs of molecules' rates rightly, but its differences are about as far off as the measured ones are large. Against 19 etch rates of Si, Ge and their compounds, each taken as one site's barrier, it's 27 kJ/mol (30%) off, and orders only 16 of 21 clear pairs rightly, so it doesn't predict selectivities. Its 22 activation energies are 30 kJ/mol (51%) too low on average. No molecule tested an oxidation, fluoride's attack on Si, or any bond of Si or Ge but Si–O, and nothing tested HfO₂, ZrO₂, a low-k film or any III–V compound but AlN. For metals, ωB97M-V's barriers are 15 kJ/mol (29%) too low on average for eight exchanges on dissolved Al and Ga. Against nine etch rates of metals' oxides they are 44 (54%) too low, and order only 8 of 14 clear pairs rightly. In our own tests, three new searches in place of the one, with an earlier and less thorough way of following them up, moved 102 barriers by 4 kJ/mol (6%) on average, 13 of them by over 10, and by at most 26. Converging and vibrating the structures again in a triple-zeta basis on every atom moved 21 smaller cases' barriers by 1.2 kJ/mol (1.4%) on average, and by at most 4. The forces leave out the grid's response. Adding it, on a finer grid, moved 34 structures' free energies by 0.3 kJ/mol on average (0.4% of a typical barrier), and by at most 3.", "separate_reactants": {"about": "The zero of every level is the cluster alone at 1 mol/L, and the etchant together with its waters at 1 mol/L, each in the continuum. Its metal has taken up no more water there, so the other levels include any that it then binds. The etchant's waters are arranged as in a further search, for forms with fewer hydrogen bonds, whose softer vibrations lower the free energy. ", "cluster": {"centre": "Sn6", "centre's_charge": 2.08, "centre's_neighbours": [{"atoms": "Sn6–O5", "group": "O(Sn), which leaves", "length_ang": 1.966, "bond_order": 0.71, "charge": -1.02, "hydrogen_bonds_accepted": 0}, {"atoms": "Sn6–O7", "group": "OH", "length_ang": 1.97, "bond_order": 0.73, "charge": -0.92, "hydrogen_bonds_accepted": 0, "angle_from_the_leaving_atom": 111}, {"atoms": "Sn6–O8", "group": "OH", "length_ang": 1.966, "bond_order": 0.74, "charge": -0.9, "hydrogen_bonds_accepted": 0, "angle_from_the_leaving_atom": 115}, {"atoms": "Sn6–F9", "group": "F", "length_ang": 1.958, "bond_order": 0.55, "charge": -0.64, "hydrogen_bonds_accepted": 0, "angle_from_the_leaving_atom": 106}], "highest_filled_eV": -11.564, "lowest_empty_eV": -0.75}, "etchant_with_its_waters": {"molecules": "HF₂⁻ + 3 H₂O", "highest_filled_eV": -11.33, "imaginary_modes_counted_as_real_per_cm": ["52i"]}}, "mechanism": "binding first: the metal takes a new group, beside its waters or in place of one, and the bond breaks afterwards", "lowest_path_found": [{"point": "the reactants' complex", "molecules": "Sn₂H₁₁O₉F + HF₂⁻", "free_energy_at_25_C_kJ_per_mol": {"ωB97M-V": -95.1, "PBE0-D3(BJ)": -81.9, "r²SCAN-D4": -108.2, "LC-ωPBE-D3(BJ)": -90.0, "ωB97M-V in C-PCM": -117.5}, "energy_without_thermal_terms_by_ωB97M-V_kJ_per_mol": -186.5, "centre": "Sn6", "centre's_charge": 2.04, "centre's_neighbours": [{"atoms": "Sn6–O5", "group": "OH(Sn), which leaves", "length_ang": 2.111, "bond_order": 0.42, "charge": -0.86, "hydrogen_bonds_accepted": 0}, {"atoms": "Sn6–O7", "group": "OH", "length_ang": 1.985, "bond_order": 0.69, "charge": -0.92, "hydrogen_bonds_accepted": 0, "angle_from_the_leaving_atom": 88}, {"atoms": "Sn6–O8", "group": "OH", "length_ang": 2.005, "bond_order": 0.61, "charge": -0.88, "hydrogen_bonds_accepted": 1, "angle_from_the_leaving_atom": 85}, {"atoms": "Sn6–F9", "group": "F", "length_ang": 2.017, "bond_order": 0.47, "charge": -0.68, "hydrogen_bonds_accepted": 0, "angle_from_the_leaving_atom": 178}, {"atoms": "Sn6–O12", "group": "OH", "length_ang": 2.006, "bond_order": 0.61, "charge": -0.88, "hydrogen_bonds_accepted": 1, "angle_from_the_leaving_atom": 87}]}, {"point": "saddle 1", "what": "Between the two ends of its descents, Sn6–F10 forms and H24 moves from F10 to O13.", "unstable_mode_per_cm": "57i", "that_mode_mostly_changes": ["Sn6–F10"], "free_energy_at_25_C_kJ_per_mol": {"ωB97M-V": -77.5, "PBE0-D3(BJ)": -61.8, "r²SCAN-D4": -93.2, "LC-ωPBE-D3(BJ)": -71.7, "ωB97M-V in C-PCM": -98.0}, "energy_without_thermal_terms_by_ωB97M-V_kJ_per_mol": -168.5, "centre": "Sn6", "centre's_charge": 2.01, "centre's_neighbours": [{"atoms": "Sn6–O5", "group": "OH(Sn), which leaves", "length_ang": 2.123, "bond_order": 0.41, "charge": -0.86, "hydrogen_bonds_accepted": 0}, {"atoms": "Sn6–O7", "group": "OH", "length_ang": 1.986, "bond_order": 0.68, "charge": -0.94, "hydrogen_bonds_accepted": 0, "angle_from_the_leaving_atom": 93}, {"atoms": "Sn6–O8", "group": "OH", "length_ang": 2.018, "bond_order": 0.59, "charge": -0.87, "hydrogen_bonds_accepted": 1, "angle_from_the_leaving_atom": 84}, {"atoms": "Sn6–F9", "group": "F", "length_ang": 2.018, "bond_order": 0.47, "charge": -0.68, "hydrogen_bonds_accepted": 0, "angle_from_the_leaving_atom": 173}, {"atoms": "Sn6–F10", "group": "FH", "length_ang": 3.156, "bond_order": 0.04, "charge": -0.6, "hydrogen_bonds_accepted": 0, "angle_from_the_leaving_atom": 91}, {"atoms": "Sn6–O12", "group": "OH", "length_ang": 1.999, "bond_order": 0.65, "charge": -0.95, "hydrogen_bonds_accepted": 0, "angle_from_the_leaving_atom": 89}], "other_changing_bonds": [{"atoms": "F10–H24", "length_ang": 1.037, "bond_order": 0.52}, {"atoms": "O13–H24", "length_ang": 1.353, "bond_order": 0.3}]}, {"point": "intermediate 1", "what": "an intermediate with the bond whole, and a new group other than water on the metal", "molecules": "Sn₂H₁₂O₉F₂ + F⁻", "free_energy_at_25_C_kJ_per_mol": {"ωB97M-V": -124.0, "PBE0-D3(BJ)": -106.4, "r²SCAN-D4": -143.9, "LC-ωPBE-D3(BJ)": -119.2, "ωB97M-V in C-PCM": -147.6}, "energy_without_thermal_terms_by_ωB97M-V_kJ_per_mol": -227.3, "centre": "Sn6", "centre's_charge": 2.03, "centre's_neighbours": [{"atoms": "Sn6–O5", "group": "OH(Sn), which leaves", "length_ang": 2.102, "bond_order": 0.43, "charge": -0.88, "hydrogen_bonds_accepted": 0}, {"atoms": "Sn6–O7", "group": "OH", "length_ang": 2.017, "bond_order": 0.61, "charge": -0.96, "hydrogen_bonds_accepted": 0, "angle_from_the_leaving_atom": 92}, {"atoms": "Sn6–O8", "group": "OH₂", "length_ang": 2.206, "bond_order": 0.33, "charge": -0.74, "hydrogen_bonds_accepted": 0, "angle_from_the_leaving_atom": 87}, {"atoms": "Sn6–F9", "group": "F", "length_ang": 2.008, "bond_order": 0.47, "charge": -0.69, "hydrogen_bonds_accepted": 0, "angle_from_the_leaving_atom": 93}, {"atoms": "Sn6–F10", "group": "F", "length_ang": 2.019, "bond_order": 0.46, "charge": -0.69, "hydrogen_bonds_accepted": 0, "angle_from_the_leaving_atom": 172}, {"atoms": "Sn6–O12", "group": "OH", "length_ang": 2.049, "bond_order": 0.53, "charge": -0.88, "hydrogen_bonds_accepted": 1, "angle_from_the_leaving_atom": 86}]}, {"point": "saddle 2", "what": "Between the two ends of its descents, Sn6–F10 forms and H26 moves from F10 to O14.", "unstable_mode_per_cm": "53i", "that_mode_mostly_changes": ["Sn6–F10"], "free_energy_at_25_C_kJ_per_mol": {"ωB97M-V": -85.5, "PBE0-D3(BJ)": -68.0, "r²SCAN-D4": -97.4, "LC-ωPBE-D3(BJ)": -78.3, "ωB97M-V in C-PCM": -108.4}, "energy_without_thermal_terms_by_ωB97M-V_kJ_per_mol": -182.3, "centre": "Sn6", "centre's_charge": 2.05, "centre's_neighbours": [{"atoms": "Sn6–O5", "group": "OH(Sn), which leaves", "length_ang": 2.105, "bond_order": 0.43, "charge": -0.86, "hydrogen_bonds_accepted": 0}, {"atoms": "Sn6–O7", "group": "OH", "length_ang": 1.971, "bond_order": 0.72, "charge": -0.94, "hydrogen_bonds_accepted": 0, "angle_from_the_leaving_atom": 92}, {"atoms": "Sn6–O8", "group": "OH", "length_ang": 1.997, "bond_order": 0.63, "charge": -0.89, "hydrogen_bonds_accepted": 1, "angle_from_the_leaving_atom": 87}, {"atoms": "Sn6–F9", "group": "F", "length_ang": 1.98, "bond_order": 0.51, "charge": -0.66, "hydrogen_bonds_accepted": 0, "angle_from_the_leaving_atom": 89}, {"atoms": "Sn6–F10", "group": "FH", "length_ang": 3.406, "bond_order": 0, "charge": -0.6, "hydrogen_bonds_accepted": 0, "angle_from_the_leaving_atom": 90}, {"atoms": "Sn6–F11", "group": "F", "length_ang": 2.011, "bond_order": 0.48, "charge": -0.68, "hydrogen_bonds_accepted": 0, "angle_from_the_leaving_atom": 178}], "other_changing_bonds": [{"atoms": "F10–H26", "length_ang": 1.029, "bond_order": 0.53}, {"atoms": "O14–H26", "length_ang": 1.369, "bond_order": 0.29}]}, {"point": "intermediate 2", "what": "an intermediate with the bond whole, and a new group other than water on the metal", "molecules": "Sn₂H₁₀O₈F₃⁻ + H₂O", "free_energy_at_25_C_kJ_per_mol": {"ωB97M-V": -165.1, "PBE0-D3(BJ)": -141.5, "r²SCAN-D4": -179.2, "LC-ωPBE-D3(BJ)": -157.1, "ωB97M-V in C-PCM": -185.8}, "energy_without_thermal_terms_by_ωB97M-V_kJ_per_mol": -265.2, "centre": "Sn6", "centre's_charge": 2.06, "centre's_neighbours": [{"atoms": "Sn6–O5", "group": "OH(Sn), which leaves", "length_ang": 2.129, "bond_order": 0.4, "charge": -0.86, "hydrogen_bonds_accepted": 0}, {"atoms": "Sn6–O7", "group": "OH", "length_ang": 2.049, "bond_order": 0.53, "charge": -0.89, "hydrogen_bonds_accepted": 1, "angle_from_the_leaving_atom": 86}, {"atoms": "Sn6–O8", "group": "OH", "length_ang": 2.06, "bond_order": 0.51, "charge": -0.88, "hydrogen_bonds_accepted": 1, "angle_from_the_leaving_atom": 91}, {"atoms": "Sn6–F9", "group": "F", "length_ang": 2.008, "bond_order": 0.47, "charge": -0.68, "hydrogen_bonds_accepted": 0, "angle_from_the_leaving_atom": 176}, {"atoms": "Sn6–F10", "group": "F", "length_ang": 2.029, "bond_order": 0.44, "charge": -0.66, "hydrogen_bonds_accepted": 1, "angle_from_the_leaving_atom": 87}, {"atoms": "Sn6–F11", "group": "F", "length_ang": 2.006, "bond_order": 0.47, "charge": -0.68, "hydrogen_bonds_accepted": 0, "angle_from_the_leaving_atom": 87}]}, {"point": "saddle 3", "what": "Between the two ends of its descents, Sn6–O14 forms and Sn6–O5 breaks.", "unstable_mode_per_cm": "65i", "that_mode_mostly_changes": ["O5–Sn6", "Sn6–O14"], "free_energy_at_25_C_kJ_per_mol": {"ωB97M-V": -87.7, "PBE0-D3(BJ)": -56.5, "r²SCAN-D4": -99.3, "LC-ωPBE-D3(BJ)": -71.0, "ωB97M-V in C-PCM": -109.1}, "energy_without_thermal_terms_by_ωB97M-V_kJ_per_mol": -188.5, "centre": "Sn6", "centre's_charge": 2.02, "centre's_neighbours": [{"atoms": "Sn6–O5", "group": "OH(Sn), which leaves", "length_ang": 2.525, "bond_order": 0.19, "charge": -0.87, "hydrogen_bonds_accepted": 1}, {"atoms": "Sn6–O7", "group": "OH", "length_ang": 1.999, "bond_order": 0.65, "charge": -0.93, "hydrogen_bonds_accepted": 0, "angle_from_the_leaving_atom": 82}, {"atoms": "Sn6–O8", "group": "OH", "length_ang": 2.024, "bond_order": 0.57, "charge": -0.86, "hydrogen_bonds_accepted": 1, "angle_from_the_leaving_atom": 84}, {"atoms": "Sn6–F9", "group": "F", "length_ang": 2.084, "bond_order": 0.37, "charge": -0.64, "hydrogen_bonds_accepted": 1, "angle_from_the_leaving_atom": 71}, {"atoms": "Sn6–F10", "group": "F", "length_ang": 2.029, "bond_order": 0.45, "charge": -0.7, "hydrogen_bonds_accepted": 0, "angle_from_the_leaving_atom": 149}, {"atoms": "Sn6–F11", "group": "F", "length_ang": 2.045, "bond_order": 0.43, "charge": -0.7, "hydrogen_bonds_accepted": 0, "angle_from_the_leaving_atom": 131}, {"atoms": "Sn6–O14", "group": "OH₂", "length_ang": 2.513, "bond_order": 0.18, "charge": -0.75, "hydrogen_bonds_accepted": 0, "angle_from_the_leaving_atom": 61}]}, {"point": "the products' complex", "molecules": "SnH₉O₆⁺ + SnH₃O₃F₃²⁻", "free_energy_at_25_C_kJ_per_mol": {"ωB97M-V": -143.8, "PBE0-D3(BJ)": -124.2, "r²SCAN-D4": -162.1, "LC-ωPBE-D3(BJ)": -140.0, "ωB97M-V in C-PCM": -168.6}, "energy_without_thermal_terms_by_ωB97M-V_kJ_per_mol": -236.5, "centre": "Sn6", "centre's_charge": 2.05, "centre's_neighbours": [{"atoms": "Sn6–O5", "group": "OH₂(Sn), which leaves", "length_ang": 3.91, "bond_order": 0, "charge": -0.74, "hydrogen_bonds_accepted": 0}, {"atoms": "Sn6–O7", "group": "OH", "length_ang": 2.066, "bond_order": 0.49, "charge": -0.88, "hydrogen_bonds_accepted": 1}, {"atoms": "Sn6–O8", "group": "OH", "length_ang": 2.068, "bond_order": 0.49, "charge": -0.88, "hydrogen_bonds_accepted": 1}, {"atoms": "Sn6–F9", "group": "F", "length_ang": 2.021, "bond_order": 0.45, "charge": -0.69, "hydrogen_bonds_accepted": 0}, {"atoms": "Sn6–F10", "group": "F", "length_ang": 2.022, "bond_order": 0.45, "charge": -0.69, "hydrogen_bonds_accepted": 0}, {"atoms": "Sn6–F11", "group": "F", "length_ang": 2.022, "bond_order": 0.45, "charge": -0.69, "hydrogen_bonds_accepted": 0}, {"atoms": "Sn6–O13", "group": "OH", "length_ang": 2.067, "bond_order": 0.49, "charge": -0.88, "hydrogen_bonds_accepted": 1}]}], "barrier": {"at_25_C_kJ_per_mol": {"ωB97M-V": 77.5, "PBE0-D3(BJ)": 85.0, "r²SCAN-D4": 79.9, "LC-ωPBE-D3(BJ)": 86.2, "ωB97M-V in C-PCM": 76.7}, "range_over_the_methods_kJ_per_mol": 9.5, "that_range_as_percent_of_ωB97M-V's_barrier": 12, "by_ωB97M-V_it_runs": "from intermediate 2 to saddle 3", "its_parts_by_ωB97M-V_kJ_per_mol": {"energy_in_a_vacuum": 95.8, "the_continuum": -19.2, "zero_point_energy": 0.3, "thermal_enthalpy": -0.5, "minus_T_times_entropy": 1.1}, "the_same_rise_by_the_structures'_B3LYP-D4_kJ_per_mol": 84.4}, "rates": [{"celsius": 25, "barrier_by_ωB97M-V_kJ_per_mol": 77.5, "log10_of_the_rate_per_second_with_1_mol_per_L_of_etchant": {"ωB97M-V": -0.8, "PBE0-D3(BJ)": -2.1, "r²SCAN-D4": -1.2, "LC-ωPBE-D3(BJ)": -2.3, "ωB97M-V in C-PCM": -0.6}}, {"celsius": 80, "barrier_by_ωB97M-V_kJ_per_mol": 77.7, "log10_of_the_rate_per_second_with_1_mol_per_L_of_etchant": {"ωB97M-V": 1.4, "PBE0-D3(BJ)": 0.3, "r²SCAN-D4": 1.0, "LC-ωPBE-D3(BJ)": 0.1, "ωB97M-V in C-PCM": 1.5}}], "another_path": {"mechanism": "binding first: the metal takes a new group, beside its waters or in place of one, and the bond breaks afterwards", "points": ["the reactants' complex", "saddle 1", "intermediate 1", "saddle 2", "intermediate 2", {"point": "saddle 4", "what": "Between the two ends of its descents, H20 moves from O12 to O14 and H24 moves from O14 to O5.", "unstable_mode_per_cm": "657i", "that_mode_mostly_changes": ["O14–H24", "O5–H24"], "free_energy_at_25_C_kJ_per_mol": {"ωB97M-V": -103.7, "PBE0-D3(BJ)": -87.2, "r²SCAN-D4": -127.6, "LC-ωPBE-D3(BJ)": -97.0, "ωB97M-V in C-PCM": -122.3}, "energy_without_thermal_terms_by_ωB97M-V_kJ_per_mol": -200.9, "centre": "Sn6", "centre's_charge": 2.06, "centre's_neighbours": [{"atoms": "Sn6–O5", "group": "OH₂(Sn), which leaves", "length_ang": 2.204, "bond_order": 0.33, "charge": -0.75, "hydrogen_bonds_accepted": 0}, {"atoms": "Sn6–O7", "group": "OH", "length_ang": 2.051, "bond_order": 0.52, "charge": -0.89, "hydrogen_bonds_accepted": 1, "angle_from_the_leaving_atom": 90}, {"atoms": "Sn6–O8", "group": "OH", "length_ang": 2.031, "bond_order": 0.56, "charge": -0.93, "hydrogen_bonds_accepted": 1, "angle_from_the_leaving_atom": 88}, {"atoms": "Sn6–F9", "group": "F", "length_ang": 2.009, "bond_order": 0.47, "charge": -0.68, "hydrogen_bonds_accepted": 0, "angle_from_the_leaving_atom": 175}, {"atoms": "Sn6–F10", "group": "F", "length_ang": 2.013, "bond_order": 0.46, "charge": -0.68, "hydrogen_bonds_accepted": 0, "angle_from_the_leaving_atom": 87}, {"atoms": "Sn6–F11", "group": "F", "length_ang": 2.008, "bond_order": 0.47, "charge": -0.68, "hydrogen_bonds_accepted": 0, "angle_from_the_leaving_atom": 84}], "other_changing_bonds": [{"atoms": "O5–H24", "length_ang": 1.206, "bond_order": 0.42}, {"atoms": "O12–H20", "length_ang": 1.543, "bond_order": 0.19}, {"atoms": "O14–H20", "length_ang": 1.03, "bond_order": 0.65}, {"atoms": "O14–H24", "length_ang": 1.218, "bond_order": 0.41}]}, {"point": "intermediate 3", "what": "an intermediate with the bond whole, and a new group other than water on the metal", "molecules": "Sn₂H₁₀O₈F₃⁻ + H₂O", "free_energy_at_25_C_kJ_per_mol": {"ωB97M-V": -108.3, "PBE0-D3(BJ)": -88.4, "r²SCAN-D4": -123.8, "LC-ωPBE-D3(BJ)": -98.8, "ωB97M-V in C-PCM": -130.4}, "energy_without_thermal_terms_by_ωB97M-V_kJ_per_mol": -210.2, "centre": "Sn6", "centre's_charge": 2.06, "centre's_neighbours": [{"atoms": "Sn6–O5", "group": "OH₂(Sn), which leaves", "length_ang": 2.241, "bond_order": 0.29, "charge": -0.69, "hydrogen_bonds_accepted": 0}, {"atoms": "Sn6–O7", "group": "OH", "length_ang": 2.041, "bond_order": 0.53, "charge": -0.89, "hydrogen_bonds_accepted": 1, "angle_from_the_leaving_atom": 86}, {"atoms": "Sn6–O8", "group": "OH", "length_ang": 2.025, "bond_order": 0.57, "charge": -0.92, "hydrogen_bonds_accepted": 1, "angle_from_the_leaving_atom": 88}, {"atoms": "Sn6–F9", "group": "F", "length_ang": 2.008, "bond_order": 0.47, "charge": -0.68, "hydrogen_bonds_accepted": 0, "angle_from_the_leaving_atom": 86}, {"atoms": "Sn6–F10", "group": "F", "length_ang": 2.009, "bond_order": 0.47, "charge": -0.68, "hydrogen_bonds_accepted": 0, "angle_from_the_leaving_atom": 85}, {"atoms": "Sn6–F11", "group": "F", "length_ang": 2.006, "bond_order": 0.47, "charge": -0.68, "hydrogen_bonds_accepted": 0, "angle_from_the_leaving_atom": 175}]}, {"point": "saddle 5", "what": "Between the two ends of its descents, Sn6–O5 breaks.", "unstable_mode_per_cm": "32i", "that_mode_mostly_changes": ["O5–Sn6"], "free_energy_at_25_C_kJ_per_mol": {"ωB97M-V": -87.1, "PBE0-D3(BJ)": -65.3, "r²SCAN-D4": -99.1, "LC-ωPBE-D3(BJ)": -75.7, "ωB97M-V in C-PCM": -106.1}, "energy_without_thermal_terms_by_ωB97M-V_kJ_per_mol": -188.5, "centre": "Sn6", "centre's_charge": 2.07, "centre's_neighbours": [{"atoms": "Sn6–O5", "group": "OH₂(Sn), which leaves", "length_ang": 3.128, "bond_order": 0.05, "charge": -0.7, "hydrogen_bonds_accepted": 0}, {"atoms": "Sn6–O7", "group": "OH", "length_ang": 1.987, "bond_order": 0.68, "charge": -0.93, "hydrogen_bonds_accepted": 0, "angle_from_the_leaving_atom": 73}, {"atoms": "Sn6–O8", "group": "OH", "length_ang": 1.979, "bond_order": 0.69, "charge": -0.91, "hydrogen_bonds_accepted": 1, "angle_from_the_leaving_atom": 69}, {"atoms": "Sn6–F9", "group": "F", "length_ang": 2.008, "bond_order": 0.47, "charge": -0.68, "hydrogen_bonds_accepted": 0, "angle_from_the_leaving_atom": 101}, {"atoms": "Sn6–F10", "group": "F", "length_ang": 1.979, "bond_order": 0.51, "charge": -0.66, "hydrogen_bonds_accepted": 0, "angle_from_the_leaving_atom": 169}, {"atoms": "Sn6–F11", "group": "F", "length_ang": 2.056, "bond_order": 0.4, "charge": -0.64, "hydrogen_bonds_accepted": 1, "angle_from_the_leaving_atom": 81}]}, "the products' complex"], "barrier_at_25_C_kJ_per_mol": {"ωB97M-V": 78.0, "PBE0-D3(BJ)": 76.2, "r²SCAN-D4": 80.2, "LC-ωPBE-D3(BJ)": 81.4, "ωB97M-V in C-PCM": 79.7}}, "other_minima": [{"point": "intermediate 4", "what": "an intermediate with the bond whole, and a new group other than water on the metal", "molecules": "Sn₂H₁₀O₈F₃⁻ + H₂O", "free_energy_at_25_C_kJ_per_mol": {"ωB97M-V": -133.7, "PBE0-D3(BJ)": -111.4, "r²SCAN-D4": -150.5, "LC-ωPBE-D3(BJ)": -124.9, "ωB97M-V in C-PCM": -162.1}, "energy_without_thermal_terms_by_ωB97M-V_kJ_per_mol": -239.3, "centre": "Sn6", "centre's_charge": 2.04, "centre's_neighbours": [{"atoms": "Sn6–O5", "group": "O(Sn), which leaves", "length_ang": 2.009, "bond_order": 0.59, "charge": -1.03, "hydrogen_bonds_accepted": 1}, {"atoms": "Sn6–O7", "group": "OH", "length_ang": 2.059, "bond_order": 0.51, "charge": -0.9, "hydrogen_bonds_accepted": 1, "angle_from_the_leaving_atom": 92}, {"atoms": "Sn6–O8", "group": "OH₂", "length_ang": 2.201, "bond_order": 0.33, "charge": -0.75, "hydrogen_bonds_accepted": 0, "angle_from_the_leaving_atom": 92}, {"atoms": "Sn6–F9", "group": "F", "length_ang": 2.016, "bond_order": 0.46, "charge": -0.69, "hydrogen_bonds_accepted": 0, "angle_from_the_leaving_atom": 91}, {"atoms": "Sn6–F10", "group": "F", "length_ang": 2.017, "bond_order": 0.46, "charge": -0.69, "hydrogen_bonds_accepted": 0, "angle_from_the_leaving_atom": 176}, {"atoms": "Sn6–F11", "group": "F", "length_ang": 2.011, "bond_order": 0.46, "charge": -0.69, "hydrogen_bonds_accepted": 0, "angle_from_the_leaving_atom": 93}]}], "ways_into_side_wells": [{"from": "intermediate 2", "to": "intermediate 4", "point": "saddle 6", "what": "Between the two ends of its descents, H24 moves from O5 to O14 and H26 moves from O14 to O13.", "unstable_mode_per_cm": "892i", "that_mode_mostly_changes": ["O13–H26", "O14–H26", "O5–H24", "O14–H24"], "free_energy_at_25_C_kJ_per_mol": {"ωB97M-V": -120.1, "PBE0-D3(BJ)": -106.4, "r²SCAN-D4": -150.1, "LC-ωPBE-D3(BJ)": -117.8, "ωB97M-V in C-PCM": -148.0}, "energy_without_thermal_terms_by_ωB97M-V_kJ_per_mol": -210.5, "centre": "Sn6", "centre's_charge": 2.03, "centre's_neighbours": [{"atoms": "Sn6–O5", "group": "O(Sn), which leaves", "length_ang": 2.052, "bond_order": 0.51, "charge": -0.99, "hydrogen_bonds_accepted": 1}, {"atoms": "Sn6–O7", "group": "OH", "length_ang": 2.074, "bond_order": 0.49, "charge": -0.9, "hydrogen_bonds_accepted": 1, "angle_from_the_leaving_atom": 91}, {"atoms": "Sn6–O8", "group": "OH", "length_ang": 2.079, "bond_order": 0.48, "charge": -0.89, "hydrogen_bonds_accepted": 1, "angle_from_the_leaving_atom": 93}, {"atoms": "Sn6–F9", "group": "F", "length_ang": 2.024, "bond_order": 0.45, "charge": -0.69, "hydrogen_bonds_accepted": 0, "angle_from_the_leaving_atom": 90}, {"atoms": "Sn6–F10", "group": "F", "length_ang": 2.028, "bond_order": 0.45, "charge": -0.69, "hydrogen_bonds_accepted": 0, "angle_from_the_leaving_atom": 176}, {"atoms": "Sn6–F11", "group": "F", "length_ang": 2.022, "bond_order": 0.45, "charge": -0.69, "hydrogen_bonds_accepted": 0, "angle_from_the_leaving_atom": 89}], "other_changing_bonds": [{"atoms": "O5–H24", "length_ang": 1.357, "bond_order": 0.3}, {"atoms": "O13–H26", "length_ang": 1.279, "bond_order": 0.36}, {"atoms": "O14–H24", "length_ang": 1.107, "bond_order": 0.54}, {"atoms": "O14–H26", "length_ang": 1.154, "bond_order": 0.48}]}], "net_reaction": {"about": "That bond's reaction with the neutral reagent, between separate molecules in the continuum with no explicit water, each at 1 mol/L but for water, which is pure. Against eight measured equilibria, ωB97M-V's net reactions are 28 kJ/mol (109%) too favourable for the four in which HF replaces a borate's OH, and 6 (47%) off on average for the rest. Against the NBS tables (Wagman et al., J. Phys. Chem. Ref. Data 11, Suppl. 2, 1982), ωB97M-V in SMD hydrates a lone HF 14 kJ/mol (43%) too weakly, and a water 4 kJ/mol (16%) too strongly, which by itself makes the side with HF too high.", "smiles": "F + [OH][Sn]([OH])([OH])[O][Sn]([OH])([OH])[F] >> [OH][Sn]([OH])([F])[F] + [OH][Sn]([OH])([OH])[OH]", "free_energy_at_25_C_kJ_per_mol": {"ωB97M-V": -26.4, "PBE0-D3(BJ)": -24.3, "r²SCAN-D4": -27.3, "LC-ωPBE-D3(BJ)": -27.4, "CCSD(T)": -18.9, "ωB97M-V in C-PCM": -19.9}, "energy_without_thermal_terms_by_ωB97M-V_kJ_per_mol": -8.4}, "other_saddles_or_held_points": {"about": "These are the structures' own B3LYP-D4 energies, with no thermal terms, above the reactants' complex. None is on the paths above.", "list": [{"between": ["the products' complex", "intermediate 1"], "is_a_saddle": true, "energy_kJ_per_mol": 12.7, "changing_bonds_ang": ["O–Sn 3.14"]}, {"between": ["intermediate 1", "an intermediate with the bond whole, and a new group other than water on the metal"], "is_a_saddle": true, "energy_kJ_per_mol": 25.9, "changing_bonds_ang": ["Sn–O 2.36", "O–H 1.17", "F–H 1.56", "F–H 1.23", "O–H 1.26", "O–H 1.13"]}, {"between": ["intermediate 4", "an intermediate with the bond whole, and a new group other than water on the metal"], "is_a_saddle": true, "energy_kJ_per_mol": 26.4, "changing_bonds_ang": ["Sn–F 3.06", "F–H 1.04", "O–H 1.36"]}, {"between": ["the products' complex", "an intermediate with the bond whole, and a new group other than water on the metal"], "is_a_saddle": false, "energy_kJ_per_mol": 46.3, "changing_bonds_ang": ["O–Sn 3.65"]}]}, "starts_in_the_search": 9883, "series": ["M(OH)₂F–OM(OH)₃, in which what changes is the element M", "Sn(OH)₂F–OSn(OH)₃ with each etchant"], "structures_ang": {"the separate cluster": ["O -0.708 2.551 1.496", "Sn 0.516 1.326 0.551", "O 2.090 2.367 -0.033", "O 0.858 -0.186 1.799", "O -0.402 0.440 -0.965", "Sn -0.742 -1.487 -1.156", "O -0.110 -2.466 0.432", "O -2.524 -1.957 -1.842", "F 0.331 -2.078 -2.684", "H -0.805 3.397 1.025", "H 2.650 1.856 -0.644", "H 1.758 -0.177 2.167", "H 0.307 -1.806 1.039", "H -3.220 -1.780 -1.185"], "the reactants' complex": ["O 0.821 -1.859 2.477", "Sn 0.652 -0.065 1.548", "O -1.307 -0.805 0.956", "O 2.508 0.693 1.864", "O 0.156 1.570 0.258", "Sn -0.720 1.759 -1.654", "O -0.447 3.719 -1.496", "O -2.302 0.834 -0.838", "F -1.595 1.873 -3.468", "F -1.412 -3.260 0.164", "F 0.688 -3.436 -0.711", "O 0.755 0.571 -2.315", "O -0.212 1.012 3.033", "O 1.415 -0.986 -0.294", "H 1.716 -1.963 2.837", "H -1.353 -1.759 0.653", "H 3.131 0.357 1.202", "H -0.761 4.174 -2.295", "H -0.366 -3.386 -0.282", "H -2.933 0.521 -1.507", "H 0.624 2.375 0.538", "H 0.586 0.226 -3.207", "H -1.778 -0.249 0.264", "H -0.221 0.496 3.854", "H 1.205 -0.474 -1.131", "H 1.152 -1.938 -0.452"], "saddle 1": ["O 1.873 1.434 0.289", "Sn 1.093 -0.417 1.211", "O 1.889 0.032 3.017", "O 2.759 -1.419 0.642", "O 0.297 -0.741 -0.751", "Sn -0.972 0.401 -2.012", "O -2.604 -0.141 -1.018", "O 0.485 1.788 -1.850", "F -2.091 1.689 -3.090", "F -1.476 2.507 0.284", "F -2.246 -2.093 0.935", "O -0.521 -0.829 -3.522", "O -0.529 0.798 1.661", "O -0.021 -2.102 1.756", "H 1.824 2.206 0.879", "H 2.772 -0.361 3.104", "H 2.711 -1.670 -0.293", "H -2.401 -0.810 -0.328", "H -0.002 -2.270 2.712", "H 0.139 2.685 -1.987", "H 0.262 -1.689 -0.963", "H -1.026 -0.604 -4.320", "H 1.353 1.674 -0.556", "H -1.051 1.766 0.873", "H -1.248 -2.107 1.328", "H -1.269 0.270 1.999"], "intermediate 1": ["O -0.832 2.103 -2.085", "Sn -0.279 0.214 -1.635", "O 0.078 -0.114 -3.598", "O 1.791 0.841 -1.256", "O -0.663 0.607 0.430", "Sn 0.400 0.306 2.218", "O -1.197 -0.546 3.107", "O 0.964 -1.670 1.415", "F -0.158 2.087 2.957", "F 1.618 -0.092 3.778", "F -3.236 0.281 0.369", "O 1.994 1.144 1.239", "O 0.276 -1.671 -1.024", "O -2.346 -0.433 -1.716", "H -1.028 2.595 -1.273", "H 0.417 -1.009 -3.752", "H -1.254 -1.484 2.869", "H 1.961 0.986 -0.241", "H 1.908 -1.880 1.506", "H -1.651 0.542 0.578", "H 2.017 1.675 -1.701", "H 2.837 0.871 1.634", "H 0.735 -1.734 0.407", "H 0.921 -2.074 -1.627", "H -2.429 -1.396 -1.811", "H -2.844 -0.149 -0.785"], "saddle 2": ["O -2.379 -0.696 -2.501", "Sn -1.233 -0.769 -0.826", "O 2.438 0.679 -1.512", "O -2.570 -0.279 0.644", "O 0.311 -0.883 0.690", "Sn 0.763 0.403 2.294", "O -1.137 0.531 2.801", "O 2.002 1.365 1.057", "F 1.724 -1.093 3.165", "F -0.869 2.943 0.717", "F 1.276 1.606 3.822", "O 0.574 -1.036 -2.130", "O -1.400 -2.793 -0.718", "O -0.869 1.263 -0.994", "H 1.082 -1.395 0.396", "H 2.314 0.937 -0.561", "H 0.367 -0.942 -3.075", "H -1.715 0.214 2.054", "H 3.339 0.325 -1.569", "H -3.113 -1.048 0.876", "H 2.469 2.095 1.494", "H 1.329 -0.388 -1.926", "H -2.725 -1.578 -2.710", "H -0.981 -3.126 0.090", "H -0.122 1.460 -1.579", "H -0.874 2.204 0.000"], "intermediate 2": ["O -1.553 -2.776 -0.773", "Sn -0.949 -0.885 -1.147", "O -2.338 -0.700 -2.602", "O -2.413 -0.048 0.260", "O 0.240 -0.854 0.621", "Sn 0.742 0.599 2.095", "O -1.279 0.754 2.398", "O 0.664 2.109 0.696", "F 1.268 1.872 3.555", "F 2.682 0.272 1.602", "F 0.883 -0.924 3.393", "O 0.724 -1.234 -2.259", "O -0.434 1.232 -1.395", "O 3.042 -0.185 -1.150", "H -1.098 -3.139 0.002", "H -2.222 0.128 -3.092", "H -2.023 0.326 1.140", "H -2.967 0.648 -0.131", "H 1.547 2.460 0.497", "H 2.207 -0.576 -1.501", "H 0.047 1.642 -0.564", "H 0.790 -2.173 -2.494", "H -1.536 1.653 2.657", "H 2.884 -0.047 -0.196", "H 0.936 -1.527 0.542", "H 0.155 1.374 -2.155"], "saddle 3": ["O 3.578 0.293 -0.391", "Sn 1.617 0.810 -0.518", "O 1.643 1.772 -2.310", "O 1.471 -0.433 1.292", "O -0.445 0.739 -0.399", "Sn -2.203 -0.953 0.252", "O -3.334 0.207 -0.919", "O -0.723 -1.715 1.402", "F -1.132 -1.691 -1.376", "F -3.235 -2.642 -0.193", "F -3.450 -1.020 1.871", "O 1.319 -1.121 -1.630", "O 1.658 2.493 0.614", "O -1.965 1.159 1.592", "H 4.063 0.662 -1.146", "H 1.627 1.138 -3.044", "H 2.207 -1.059 1.389", "H -0.823 1.161 -1.187", "H 0.600 -0.974 1.365", "H 1.869 -1.857 -1.314", "H 2.572 2.727 0.838", "H -1.033 -1.783 2.320", "H -1.678 0.971 2.499", "H -3.394 1.102 -0.549", "H 0.356 -1.409 -1.546", "H -1.163 1.423 1.089"], "the products' complex": ["O -0.549 -1.468 -0.916", "Sn -0.138 -1.735 1.203", "O 0.412 -1.620 3.148", "O 1.629 -0.553 0.798", "O -1.109 0.195 1.423", "Sn 0.288 2.288 -1.571", "O 0.468 0.356 -2.283", "O -1.398 1.758 -0.497", "F 0.151 4.186 -0.889", "F 1.894 2.833 -2.671", "F -0.894 2.794 -3.131", "O -1.936 -2.654 1.373", "O 1.502 1.819 0.036", "O 0.935 -3.394 0.771", "H -0.095 -0.692 -1.467", "H -0.266 -2.031 3.708", "H 1.543 0.452 0.483", "H 1.369 0.145 -2.572", "H -2.133 1.482 -1.067", "H -1.498 -1.451 -1.124", "H -1.222 0.837 0.589", "H -2.614 -2.023 1.662", "H 1.404 2.439 0.776", "H 2.255 -0.990 0.198", "H -0.738 0.727 2.147", "H 0.740 -3.700 -0.128"], "saddle 4": ["O -1.143 -2.452 -0.724", "Sn -1.024 -0.515 -1.320", "O -2.525 -0.475 -2.674", "O -2.417 -0.215 0.368", "O 0.637 -0.484 0.480", "Sn 0.777 0.967 2.133", "O -1.269 0.996 2.273", "O 0.742 2.438 0.732", "F 1.007 2.165 3.729", "F 2.776 0.785 1.979", "F 0.776 -0.679 3.283", "O 0.591 -0.824 -2.597", "O -0.782 1.465 -1.356", "O 2.539 -0.538 -1.002", "H -0.560 -3.006 -1.267", "H -2.838 -1.372 -2.868", "H -2.776 -1.047 0.718", "H -1.978 0.278 1.167", "H 1.639 2.689 0.463", "H 1.905 -0.644 -1.807", "H -0.211 1.810 -0.628", "H 0.572 -1.714 -2.984", "H -1.603 1.907 2.291", "H 1.657 -0.489 -0.164", "H 0.552 -1.382 0.851", "H 2.956 0.337 -1.077"], "intermediate 3": ["O -1.833 -1.984 -0.341", "Sn -0.861 -0.665 -1.510", "O -2.081 -0.640 -3.112", "O 0.441 0.791 -1.906", "O 0.457 -0.597 0.805", "Sn 0.711 1.255 2.041", "O -1.305 1.507 1.841", "O 0.960 2.293 0.319", "F 2.659 0.771 2.102", "F 0.418 0.034 3.608", "F 0.995 2.817 3.267", "O -2.153 0.847 -0.474", "O 0.517 -2.088 -2.048", "O 2.427 -1.863 -0.211", "H -2.641 -1.588 0.022", "H -1.741 -0.048 -3.802", "H 0.614 1.349 -1.106", "H -1.796 1.050 2.542", "H 1.875 2.600 0.233", "H -2.221 1.675 -0.978", "H 0.131 -2.978 -2.018", "H -1.834 1.111 0.468", "H 3.144 -1.289 -0.522", "H 1.332 -1.057 0.512", "H -0.059 -1.277 1.276", "H 1.844 -2.026 -1.008"], "saddle 5": ["O 3.490 -0.431 -1.088", "Sn 1.813 0.333 -0.217", "O 1.947 2.205 -0.993", "O 1.047 -1.447 0.435", "O -0.240 1.079 0.317", "Sn -2.699 -0.764 -0.265", "O -3.042 0.958 -1.194", "O -1.520 -1.577 1.101", "F -3.970 -0.173 1.173", "F -4.004 -2.123 -0.870", "F -1.471 -1.356 -1.805", "O 0.816 -0.215 -2.159", "O 2.513 0.888 1.609", "O -0.923 0.487 2.780", "H 4.246 -0.340 -0.488", "H 2.727 2.261 -1.568", "H 1.370 -2.179 -0.113", "H -2.462 1.043 -1.969", "H -0.567 -1.591 0.789", "H -0.077 -0.649 -2.050", "H 2.498 0.131 2.216", "H -0.452 0.987 1.299", "H -1.198 -0.379 2.387", "H -0.375 2.012 0.083", "H 0.683 0.553 -2.739", "H -0.150 0.287 3.329"], "intermediate 4": ["O -2.268 0.613 -0.442", "Sn -1.072 -0.540 0.800", "O -1.490 0.422 2.542", "O -2.443 -1.999 1.115", "O 0.599 0.497 0.376", "Sn 1.287 1.312 -1.328", "O 1.026 -0.457 -2.351", "O -0.736 1.905 -1.959", "F 1.436 3.122 -0.454", "F 1.873 2.203 -3.040", "F 3.208 0.911 -0.886", "O -0.522 -1.868 -0.902", "O 0.361 -1.926 1.897", "O 2.305 -0.164 2.267", "H -0.906 2.859 -1.879", "H -0.879 1.164 2.667", "H -3.054 -1.727 1.818", "H 0.785 -0.318 -3.280", "H -2.937 0.081 -0.901", "H -1.285 -2.221 -1.389", "H -0.025 -2.314 2.700", "H 0.068 -1.361 -1.575", "H 3.160 -0.417 1.888", "H 1.779 0.222 1.505", "H -1.444 1.412 -1.374", "H 1.174 -1.413 2.182"], "saddle 6": ["O -2.214 0.580 -0.402", "Sn -0.946 -0.588 0.966", "O -1.497 0.584 2.529", "O -2.493 -1.873 1.193", "O 0.653 0.524 0.382", "Sn 1.207 1.333 -1.420", "O 0.847 -0.475 -2.371", "O -0.722 1.960 -1.872", "F 1.600 3.102 -0.519", "F 1.872 2.141 -3.157", "F 3.110 0.764 -1.040", "O -0.474 -1.882 -0.749", "O 0.401 -1.806 2.070", "O 2.343 -0.401 1.876", "H -0.836 2.911 -1.716", "H -0.857 1.302 2.655", "H -3.100 -1.545 1.874", "H 0.424 -0.352 -3.235", "H -1.661 1.188 -1.050", "H -1.249 -2.296 -1.162", "H 0.087 -1.965 2.974", "H 0.039 -1.356 -1.489", "H 3.055 -0.837 1.382", "H 1.706 0.129 1.141", "H -2.808 0.035 -0.945", "H 1.514 -1.177 2.086"]}, "run_times": ["search by a learned potential (OrbMol-v2) plus a model of solvation (26 atoms): 683 s on 32 vCPUs (Intel Xeon).", "convergence of saddles, with the descents to their ends, by B3LYP-D4 in C-PCM water, in PySCF, 18 runs (26 atoms): 329 to 1,072 s each on 16 vCPUs (AMD EPYC, Intel Xeon).", "relaxation of the lowest candidates by B3LYP-D4 in C-PCM water, in PySCF, 12 runs (26 atoms): 240 to 1,263 s each on 16 vCPUs (AMD EPYC, Intel Xeon).", "search by a learned potential (OrbMol-v2) plus a model of solvation, 5 runs (12 to 26 atoms): 125 to 2,840 s each on 16 vCPUs (AMD EPYC).", "vibrations by B3LYP-D4 in C-PCM water, in PySCF, 12 runs (26 atoms): 523 to 1,489 s each on 32 vCPUs (AMD EPYC, Intel Xeon).", "def2-TZVPD single points in PySCF, in four functionals in SMD water, and in ωB97M-V also in C-PCM and a vacuum, 25 runs (26 atoms): 577 to 1,199 s each on 8 vCPUs (AMD EPYC, Intel Xeon).", "relaxation of the lowest candidates by B3LYP-D4 in C-PCM water, in PySCF (14 atoms): 300 s on 8 vCPUs (AMD EPYC).", "vibrations by B3LYP-D4 in C-PCM water, in PySCF (14 atoms): 251 s on 16 vCPUs (AMD EPYC).", "relaxation of the lowest candidates by B3LYP-D4 in C-PCM water, in PySCF, 7 runs (2 to 12 atoms): 12 to 130 s each on 4 vCPUs (AMD EPYC, Intel Xeon).", "vibrations by B3LYP-D4 in C-PCM water, in PySCF, 6 runs (2 to 12 atoms): 7 to 189 s each on 4 vCPUs (AMD EPYC, Intel Xeon).", "def2-TZVPD single points in PySCF, in four functionals in SMD water, and in ωB97M-V also in C-PCM and a vacuum, 6 runs (2 to 14 atoms): 11 to 237 s each on 4 vCPUs (AMD EPYC, Intel Xeon).", "search by a learned potential (OrbMol-v2) plus a model of solvation, 3 runs (2 to 9 atoms): 11 to 190 s each on 4 vCPUs (AMD EPYC)."]}